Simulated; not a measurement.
{"formula": "CaNiGe2", "space_group": "Immm", "property": "orbital make-up of the electronic states", "method": {"name": "r²SCAN, with Löwdin's projections of the states", "program": "our DFT code", "known_error": "In our tests on 61 crystals, our DFT code and VASP agreed within 0.05 eV on a centre and 1 point on a share nine times in ten, but another choice of orbitals often changes a share by 10 to 60% of itself, and typically moves a centre by 0.1 eV, or by 0.3 for an early metal's d and 0.7 for a metal's p."}, "notes": ["Our DFT code projects the states on free atoms' orbitals, made orthogonal by Löwdin's method, and our own script averages over energy, so counts and shares are approximate.", "A shell's centre is the mean energy of the middle 80% of its filled states, over all its element's atoms, and its marks are the means around their 10% and 90% points. Its count includes its share of the bonds, so a formally empty shell has one too.", "Energies are from the Fermi level, and states are counted down to −12 eV, or −17 for Ge 4s and Ge 4p. A shell may have gaps between its marks, so its centre is a mean and needn't be a level. Weight in a distant band can pull a mark far out, and the centre too.", "Densities of states are of both spins, and are converged to about 5%, except beside narrow peaks and in dips. Those at the Fermi level are averaged over about 0.1 eV, so beside a steep edge they take in its tail.", "The rest of the states lies in shells that aren't named, such as most elements' outer s, or in no orbital, as between the atoms. Most metals' empty p shells aren't projected on, so their neighbours' counts and shares take in part of that weight.", "The empty d shell of Ca is projected on for the shares, and not for the counts.", "The d shell of Ca is wide enough to take in part of the neighbours' states, so its weight at the Fermi level can be too high."], "values": {"filled_shells": {"Ni 3d": {"electrons_per_atom": 8.9, "centre_eV": -2.09, "lower_mark_eV": -3.3, "upper_mark_eV": -1.1}, "Ge 4s": {"electrons_per_atom": 1.6, "centre_eV": -8.56, "lower_mark_eV": -10.9, "upper_mark_eV": -3.7}, "Ge 4p": {"electrons_per_atom": 3.1, "centre_eV": -2.97, "lower_mark_eV": -6.8, "upper_mark_eV": -0.7}}, "states_at_the_fermi_level_per_eV_per_atom": 0.34, "mean_states_per_eV_per_atom_in_ranges_from_the_fermi_level": {"−1.5 to 0 eV": 0.64, "−0.3 to 0 eV": 0.35, "0 to 0.3 eV": 0.33, "0 to 1.5 eV": 0.32}, "shares_at_the_fermi_level_percent": {"Ge 4p": 44, "Ni 3d": 26, "Ca 3d": 20, "Ge 4s": 4, "the rest": 6}, "states_at_the_fermi_level_per_eV_per_atom_of_its_element": {"Ca 3d": 0.27, "Ni 3d": 0.35, "Ge 4s": 0.029, "Ge 4p": 0.29}}, "structure": {"cell": {"a": 4.265, "b": 8.58, "c": 15.66}, "sites": [["Ca", "4g", 0, 0.2411, 0], ["Ca", "4i", 0, 0, 0.2048], ["Ni", "8l", 0, 0.2507, 0.3499], ["Ge", "4i", 0, 0, 0.4146], ["Ge", "4j", 0.5, 0, 0.0776], ["Ge", "8l", 0, 0.3445, 0.1937]], "relaxed_in": "r²SCAN", "starting_structure": "a guess, made by putting other elements into another crystal's structure, and relaxing or resizing it with learned potentials"}, "ground_state": {"method": "r²SCAN", "program": "our DFT code", "energy_above_hull_meV_per_atom": 41, "magnetic_order": "none"}, "notes_on_the_results": {"notes": ["Within 1.5 eV of the Fermi level the density of states, per eV and atom and averaged over about 0.1 eV, is highest (1.00) at the lower end of that range. Within 1.5 eV of the Fermi level it is lowest (0.28) at +1.40 eV.", "The remaining notes are on the crystal's structure and ground state.", "The crystal lies 41 meV per atom above another structure of this formula, one from the Materials Project in space group Cmcm."]}, "run_times": {"this_property": ["Our DFT code, r²SCAN single point with density of states, 2 runs (16 atoms, 9×9×9 k-mesh, 16×16×16 k-mesh for the density of states): 3.9 to 4.1 min each on 16 vCPUs (Intel Xeon).", "Of these, the runs added for the analysis of the shells (methods run: r²SCAN) used 62 vCPU-minutes.", "Of these, the runs added for the analysis of the Fermi level (methods run: r²SCAN) used 66 vCPU-minutes.", "A calculation may also rest on runs that weren't added for it."]}}